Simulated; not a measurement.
{"formula": "CuHAsO4·H2O", "space_group": "P-1", "property": "orbital make-up of the electronic states", "method": {"name": "r²SCAN+U+rVV10 (U = 3 eV on Cu), with Löwdin's projections of the states", "program": "our DFT code", "known_error": "In our tests on eleven compounds of Cr to Ni, VASP's U, which acts on other orbitals than our DFT code's, gave the d states 1 to 9 points more of the valence edge, in one made the lowest empty state another band's, and moved the d states' centre up by up to 0.4 eV and the anion's p down by up to 0.6 in the five where those were compared, while another choice of orbitals often changes a share by 10 to 60% of itself."}, "notes": ["Our DFT code projects the states on free atoms' orbitals, made orthogonal by Löwdin's method, and our own script averages over energy, so counts and shares are approximate.", "A shell's centre is the mean energy of the middle 80% of its filled states, over all its element's atoms, and its marks are the means around their 10% and 90% points. Its count includes its share of the bonds, so a formally empty shell has one too.", "What a shell has below the lowest energy that is counted, as in the 2s bands of N, O and F, is left out, so its count can be short.", "Energies are from the valence-band top, and states are counted down to −12 eV, or −17 for As 4s. A shell may have gaps between its marks, so its centre is a mean and needn't be a level. Weight in a distant band can pull a mark far out, and the centre too.", "The U lowers the filled states of the shell that it acts on and raises the empty ones, so these figures depend on its size.", "The shares of the highest filled and the lowest empty state are means over any states that are degenerate with them. Those within 0.3 eV can differ, since a flatter band nearby can outweigh that state.", "The rest of the states lies in shells that aren't named, such as most elements' outer s, or in no orbital, as between the atoms. Most metals' empty p shells aren't projected on, so their neighbours' counts and shares take in part of that weight.", "The remaining notes are on the crystal's structure and ground state.", "In our tests on ten oxides and oxychlorides of divalent Cu, the gap in r²SCAN with a U missed measured ones by 0.4 eV on average, and was from 1.0 too narrow to 0.4 too wide.", "r²SCAN+U+rVV10 can choose the wrong magnetic order, or give one to a crystal that really has none."], "caution": "The crystal's structure or ground state is in some doubt; see the notes after the results.", "structure": {"cell": {"a": 6.419, "b": 8.012, "c": 15.508, "alpha": 86.88, "beta": 83.44, "gamma": 84.47}, "sites": [["Cu", "2i", 0.1123, 0.1451, 0.0482], ["Cu", "2i", 0.1472, 0.0872, 0.4327], ["Cu", "2i", 0.3616, 0.3636, 0.5436], ["Cu", "2i", 0.3881, 0.4079, 0.9385], ["H", "2i", 0.0609, 0.1627, 0.2785], ["H", "2i", 0.0954, 0.9024, 0.1684], ["H", "2i", 0.1124, 0.6303, 0.2413], ["H", "2i", 0.1494, 0.3168, 0.319], ["H", "2i", 0.1554, 0.5036, 0.6857], ["H", "2i", 0.2086, 0.658, 0.8533], ["H", "2i", 0.2753, 1.015, 0.1782], ["H", "2i", 0.3477, 0.9187, 0.7491], ["H", "2i", 0.367, 0.8267, 0.3561], ["H", "2i", 0.3321, 0.6205, 0.6907], ["H", "2i", 0.3919, 0.3808, 0.7738], ["H", "2i", 0.4316, 0.1969, 0.8205], ["As", "2i", 0.0852, 0.5579, 0.1032], ["As", "2i", 0.1413, 0.6377, 0.4109], ["As", "2i", 0.3516, 0.971, 0.6043], ["As", "2i", 0.3945, 0.8542, 0.9064], ["O", "2i", 0.0233, 0.3724, 0.1461], ["O", "2i", 0.0791, 0.3226, 0.5215], ["O", "2i", 0.0993, 0.344, 0.9571], ["O", "2i", 0.0804, 0.6941, 0.1859], ["O", "2i", 0.11, 0.5177, 0.3297], ["O", "2i", 0.1283, 0.0201, 0.1639], ["O", "2i", 0.1596, 0.1924, 0.3171], ["O", "2i", 0.1523, 0.9527, 0.5438], ["O", "2i", 0.1666, 0.9136, 0.9656], ["O", "2i", 0.2091, 0.8272, 0.3605], ["O", "2i", 0.2728, 0.8714, 0.7019], ["O", "2i", 0.3089, 0.5038, 0.684], ["O", "2i", 0.3226, 0.5527, 0.0428], ["O", "2i", 0.3457, 0.5716, 0.4686], ["O", "2i", 0.3641, 0.667, 0.8595], ["O", "2i", 0.3916, 0.1687, 0.6269], ["O", "2i", 0.4099, 0.1795, 0.03], ["O", "2i", 0.4327, 0.1403, 0.4413], ["O", "2i", 0.4525, 0.3174, 0.8228], ["O", "2i", 0.4551, 0.9871, 0.8215]], "relaxed_in": "r²SCAN+U+rVV10 (U = 3 eV on Cu)", "starting_structure": "a measured one from the Crystallography Open Database"}, "values": {"filled_shells": {"Cu 3d": {"electrons_per_atom": 9.2, "centre_eV": -3.16, "lower_mark_eV": -5.5, "upper_mark_eV": -1.1}, "H 1s": {"electrons_per_atom": 0.4, "centre_eV": -7.06, "lower_mark_eV": -8.6, "upper_mark_eV": -4.2}, "As 4s": {"electrons_per_atom": 0.5, "centre_eV": -9.28, "lower_mark_eV": -9.8, "upper_mark_eV": -6.2}, "As 4p": {"electrons_per_atom": 1.2, "centre_eV": -5.27, "lower_mark_eV": -7.1, "upper_mark_eV": -2.5}, "O 2p": {"electrons_per_atom": 5.0, "centre_eV": -3.32, "lower_mark_eV": -7.3, "upper_mark_eV": -0.9}}, "shares_within_0.3_eV_of_the_valence_band_top_percent": {"O 2p": 59, "Cu 3d": 37, "As 4p": 1, "the rest": 3}, "shares_within_0.3_eV_of_the_conduction_band_bottom_percent": {"Cu 3d": 71, "O 2p": 22, "As 4p": 1, "As 4s": 1, "the rest": 5}, "shares_of_the_highest_filled_state_percent": {"O 2p": 63, "Cu 3d": 35, "the rest": 2}, "shares_of_the_lowest_empty_state_percent": {"Cu 3d": 70, "O 2p": 22, "As 4p": 2, "As 4s": 1, "the rest": 5}}, "ground_state": {"method": "r²SCAN+U+rVV10", "program": "our DFT code", "energy_above_hull_meV_per_atom": 0, "magnetic_order": "antiferromagnetic"}, "notes_on_the_results": {"notes": ["The remaining notes are on the crystal's structure and ground state.", "The electrons with a U may settle in several states, and this is the lowest that a search found in this cell."]}, "run_times": {"this_property": ["Our DFT code, r²SCAN+U+rVV10 single point with density of states (160 atoms, 3×3×3 k-mesh, 144-point k-mesh for the density of states, spin-polarised): 48 min on 32 vCPUs (Intel Xeon)."]}}